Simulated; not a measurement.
{"formula": "CaYbPBr", "space_group": "R3m", "property": "optical response and colour of a metal", "method": {"name": "r²SCAN+rVV10", "program": "dft", "known_error": "In our tests on 21 metals, its reflectance near 633 nm missed the measured one by 4 percentage points in the median, but by 19 to 28 in copper, TiN and AuAl₂, and in an earlier test by 38 in VN."}, "notes": ["The spectrum is that of independent particles, without local fields or spin–orbit coupling. The free electrons' damping isn't calculated, but taken as 0.1 eV. The transitions between bands are smeared by 0.1 eV, and their lifetimes, which would smooth peaks and dips, are left out.", "A reflectance is a flat surface's at normal incidence, and the colour is that of its mirror reflection in daylight. They and ε are means over polarisations. The film is free-standing and has that mean ε, and the sunlight is AM1.5G. The sphere is far smaller than the wavelength, and a value for a range is a mean over photon energy.", "Correlation, which makes the electrons of a narrow f band heavier, is left out, so the real plasma energies are probably lower. r²SCAN+rVV10 misplaces the f levels of Yb, so the transitions from or to them are unreliable.", "The lowest plasmon is taken as the first energy at which ε₁ rises through zero with an ε₂ under 2, or under 5 if that zero is sharp. The strongest peak of energy loss can lie far higher. Over 8 eV ε₁ often grazes zero, so the plasmon can be many eV wide, and another zero could have counted. Its energy hasn't been tested against measurement.", "The remaining notes are on the crystal's structure and ground state.", "r²SCAN binds trivalent Yb too weakly, by about 0.6 eV for each Yb atom beyond its usual error, and divalent YbCl₂ by 0.4, in our tests against measurement."], "caution": "The crystal's structure or ground state is in some doubt; see the notes after the results.", "values": {"unscreened_plasma_energy_of_free_electrons_eV": 0.71, "least_unscreened_plasma_energy_over_polarisations_eV": 0.62, "polarisation_of_plasmon_and_onset": "across c", "lowest_plasmon_eV": 8.6, "interband_onset_eV": null, "reflectance_percent": {"450 nm": 25, "550 nm": 21, "633 nm": 18, "650 nm": 17}, "permittivity_at_633_nm": {"ε1": 5.7, "ε2": 1.5}, "interband_ε2": {"0.5 eV": 9.7, "0.75 eV": 6.0, "1 eV": 4.7, "1.25 eV": 3.2, "1.5 eV": 1.7, "2 eV": 1.4, "3 eV": 4.9, "5 eV": 4.9}, "colour_CIELAB": {"L*": 52, "a*": -1, "b*": -7, "C*": 7}, "sunlight_absorbed_by_an_opaque_piece_percent": 79, "daylight_through_a_10_nm_film_percent": 75, "width_of_hyperbolic_range_eV": 0.0, "absorption_of_a_small_sphere_in_water_um2_per_um3": {"400 to 700 nm": 6.2, "700 to 1350 nm": 5.6}, "mean_interband_ε2_from_800_to_2500_nm": 4.7}, "structure": {"cell": {"a": 4.147, "c": 20.626}, "sites": [["Ca", "3a", 0, 0, 0], ["Yb", "3a", 0, 0, 0.4728], ["P", "3a", 0, 0, 0.7385], ["Br", "3a", 0, 0, 0.2354]], "relaxed_in": "r²SCAN+rVV10", "starting_structure": "a calculated one from the Open Quantum Materials Database"}, "ground_state": {"method": "r²SCAN+rVV10", "program": "dft", "energy_above_hull_meV_per_atom": 16, "magnetic_order": "none"}, "notes_on_the_results": {"notes": ["The free electrons' plasma energy is 0.71 eV (0.7 across c and 0.6 along c). The plasmon is given for light polarised across c, where the crystal conducts best. That polarisation's ε₁ first rises through zero at 7.60 eV, but with an ε₂ of 4.9 that is too damped to count as a plasmon. With such a loss a zero counts only if its width is under a fifth of its energy, and this one's width is 5.98 eV. The lowest zero that is sharp, or has little loss, is the plasmon at 8.60 eV.", "Up to 8 eV, the mean ε₂ of the transitions between bands has local peaks of 4.9 at 3.1 eV, 7.5 at 4.3 eV and 6.1 at 6.8 eV. For light polarised across c, the ε₂ of the transitions between bands is already over 1 at 0.3 eV, the lowest energy that is looked at, so no onset is given. A clear window, in which it stays under 1 just above the plasmon, is looked for only where the plasmon lies under 5 eV.", "Between 0.5 and 5 eV, a small sphere of it in water absorbs with its most prominent peak at 1.20 eV, where its cross-section for each volume is 7.4 μm² per μm³ and ε is 3.2 + 4.1i for the polarisation that absorbs most. By 5 eV that cross-section has risen further, to 37. The sphere's plasmon needs ε₁ near −3.5 and a small ε₂.", "From 7.90 eV to 8 eV, the highest that is looked at, ε₁ is negative for one polarisation and positive for another. But to count as hyperbolic it has to be larger in size than ε₂ in both, and no such range is 0.05 eV wide. Within that stretch it comes nearest at 7.99 eV, where ε is −0.47 + 5.1i across c and 2.2 + 3.2i along c.", "The remaining notes are on the crystal's structure and ground state.", "r²SCAN puts ytterbium's filled 4f states too high, which often closes a gap. In that functional the crystal's electrons nearly fill whole bands, so the real one may well be a semiconductor."]}, "run_times": {"this_property": ["r²SCAN+rVV10 single point with independent-particle optics (4 atoms, 784 k-points, 63 bands, k·p interpolation between the k-points): 74 s on 4 vCPUs (Intel Xeon)."]}}